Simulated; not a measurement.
{"formula": "Mg7FeSi4O16", "space_group": "P-1", "property": "band gap", "method": {"name": "HSE06, without phonons or spin–orbit coupling", "program": "dft", "known_error": "In our tests on 44 magnetic insulators of 3d metals, HSE06 missed the measured gap, mostly an edge of absorption, by 0.7 eV on average, and was usually too wide."}, "notes": ["The least direct gap is taken within one spin.", "Excitations within a partly filled d shell can absorb light far below this gap.", "Coordinates of k are in the reciprocal axes of the conventional cell.", "The remaining notes are on the crystal's structure and ground state.", "r²SCAN+U can choose the wrong magnetic order, or give one to a crystal that really has none."], "caution": "The crystal's structure or ground state is in some doubt; see the notes after the results.", "structure": {"cell": {"a": 4.771, "b": 5.98, "c": 10.219, "alpha": 89.87, "beta": 89.87, "gamma": 89.7}, "sites": [["Mg", "1a", 0, 0, 0], ["Mg", "1c", 0, 0.5, 0], ["Mg", "1f", 0.5, 0, 0.5], ["Mg", "2i", 0.0095, 0.7494, 0.2757], ["Mg", "2i", 0.493, 0.7506, 0.7784], ["Fe", "1h", 0.5, 0.5, 0.5], ["Si", "2i", 0.0721, 0.2463, 0.4035], ["Si", "2i", 0.4261, 0.2499, 0.9064], ["O", "2i", 0.2107, 0.2469, 0.5519], ["O", "2i", 0.2146, 0.4621, 0.3315], ["O", "2i", 0.2255, 0.029, 0.3367], ["O", "2i", 0.2348, 0.7502, 0.0909], ["O", "2i", 0.2676, 0.7542, 0.5954], ["O", "2i", 0.277, 0.0338, 0.8372], ["O", "2i", 0.2773, 0.249, 0.0531], ["O", "2i", 0.2779, 0.4679, 0.8376]], "relaxed_in": "r²SCAN+U (U = 2.5 eV on Fe)", "starting_structure": "a calculated one from the Materials Project"}, "values": {"band_gap_eV": 4.05, "gap_type": "indirect, but nearly direct", "valence_top_at": "zone-boundary point k = (0, 0.5, 0)", "conduction_bottom_at": "Γ", "least_direct_gap_eV": 4.07, "least_direct_gap_at": "Γ", "sizes_of_the_largest_moments_within_atomic_spheres_μB": {"Fe": 3.49}}, "ground_state": {"method": "r²SCAN+U", "program": "dft", "energy_above_hull_meV_per_atom": 1, "band_gap_eV": 3.37, "magnetic_order": "ferromagnetic", "kind_of_order_is_decided_in_this_method": false}, "notes_on_the_results": {"notes": ["Both edges belong to the minority spin.", "The remaining notes are on the crystal's structure and ground state.", "The magnetic order is undecided, since the lowest states are too close to rank with confidence.", "The gap depends on the order: in r²SCAN+U and on the same k-points, another state, with opposed spins and no net moment, has a gap that is 0.10 eV wider."]}, "run_times": {"this_property": ["HSE06 single point with band energies (28 atoms, 16 k-points, bands at 4 k-points, spin-polarised): 79 s on 16 vCPUs (AMD EPYC)."]}}